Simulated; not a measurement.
{"material": "amorphous Al₀.₇Ti₀.₃O₁N₀.₄₃ on GaN", "family": "amorphous insulators on GaN and silicon carbide", "design": {"channel": "GaN", "host": "Al", "guest": "Ti", "share": 0.3, "nitrogen": 0.3}, "what": "band alignment of amorphous Al₀.₇Ti₀.₃O₁N₀.₄₃ on GaN(0001)", "method": "The line-up is the mean of 10 stacks in r²SCAN, and the insulator's edges are the median of 6 vibrating cells in dielectric-dependent PBE0. All were quenched with the learned potential PET-MAD. The channel's edges are HSE06's, with spin–orbit coupling. The code is our DFT code, but for the channel's lattice and spin–orbit shift and the permittivity, which are VASP's. The interfaces are abrupt, with no interlayer. A stack has a gap if r²SCAN gives it over 0.3 eV at its one k-point. The others are averaged in, and the barriers are unsound if they are the majority. The optical permittivity is from r²SCAN in VASP.", "check_against_measurements": {"summary": "Barriers for holes were compared with 18 photoemission values from three groups, mostly of simple oxides on GaN. A change of insulator within one group's values was 0.63 eV off, against 1.03 eV for predicting no change, but among the metal oxides alone it was hardly better than predicting no change. Barriers for electrons failed the same check (1.6 eV off, no better than no change), and oxynitrides, the interface's own dipole and the other properties are unchecked.", "properties": {"barrier for holes": {"bar": "missed, with an error in a change of 0.63 eV, where 0.5 was allowed and predicting no change gives 1.03", "least_change_taken_as_resolved": "0.65 eV"}}, "failed": {"barrier for electrons": "an error in a change of 1.63 eV, against a bar of 0.50 and 1.60 for predicting no change"}}, "known_limit": "Against 12 measured cases on GaN and SiC, ten of this method's conduction edges were within about 0.8 eV, as often high as low. MgO's was about 3 eV too low, and that of an oxide of Al and Ti 1.5 eV too high. So a change in the barrier for electrons between insulators was no better than predicting none.", "caveats": ["By our own rule, a cell is partly crystallised if its cations' strongest Bragg peak is over half a perfect crystal's. Glassy ones have 0.15 to 0.4 of it, and some lie between.", "The hybrid's gaps of these glasses can miss those of real films by about 2 eV either way. Silica's is 9.9 eV against a measured 8.9 (Afanas'ev and Stesmans, 2000), and MgO's barriers on GaN are 2.3 eV for holes and 0.1 for electrons, against a measured 1.2 and 2.8 (Supardan and colleagues, 2019)."], "why_null": "On GaN, this method put the conduction edge about 3 eV too low for MgO, and 1.5 eV too high for an oxide of Al and Ti, so it gives no barrier for electrons for insulators like those.", "against_photoemission": "This very pair wasn't compared. In the check's Al₀.₆₄Ti₀.₃₆O₁.₆₈ on GaN, the insulator's conduction edge over the channel's valence edge is 1.55 eV above one group's measured value, and the barrier for holes is 0.66 eV above one group's measured value. Nitrogen moves the valence edge, and this design may miss by another amount.", "percent_of_stacks_with_a_gap": 90.0, "channel_gap_ev": 3.154, "values": {"electron_barrier_ev": null, "hole_barrier_ev": 0.13, "insulator_gap_ev": 4.454, "density_g_cm3": 3.211, "optical_permittivity": 4.09}, "standard_errors_of_sampling": {"electron_barrier_ev": null, "hole_barrier_ev": 0.124, "insulator_gap_ev": 0.152, "density_g_cm3": 0.058, "optical_permittivity": 0.077}, "partly_crystallised_but_counted_with_the_rest": {"stacks": "0 of 10", "cells_of_the_glass": "0 of 6"}, "definitions": "The barrier for holes is the channel's valence edge less the insulator's, and that for electrons is the insulator's conduction edge less the channel's. By our own rule, the glass's valence edge passes over one filled level for every 20 anions, which in oxides usually puts it 0.2 to 0.7 eV under the highest, and with nitrogen can put it further. Its conduction edge passes over up to as many empty levels that are spread over fewer than ten atoms.", "run_times": ["r²SCAN and HSE06 on the channel's crystal in our DFT code (4 atoms): 11 s on 16 vCPUs (Intel Xeon).", "melt, quench and vibrations of the glass with PET-MAD, 6 runs (122 atoms): 1,726 to 3,180 s each on 4 vCPUs (AMD EPYC).", "r²SCAN relaxation of the glass in our DFT code, 6 runs (122 atoms): 132 to 579 s each on 16 vCPUs (AMD EPYC, Intel Xeon).", "levels of the glass in our DFT code, once with HSE06 and twice with dielectric-dependent PBE0, 6 runs (122 atoms): 209 to 655 s each on 16 vCPUs (AMD EPYC, Intel Xeon).", "melt and quench of the insulator on the channel with PET-MAD, 10 runs (305 atoms): 1,195 to 13,867 s each on 16 vCPUs (AMD EPYC, Intel Xeon).", "r²SCAN relaxation of the stack in our DFT code, 10 runs (395 atoms): 395 to 746 s each on 16 vCPUs (AMD EPYC, Intel Xeon)."]}